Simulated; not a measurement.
{"formula": "FePt6Cu", "space_group": "P4/mmm", "property": "magnetic moments under pressure", "method": {"name": "r²SCAN, from cells of slightly less and more volume with the shape and atoms relaxed, at 0 K", "program": "dft", "known_error": "In our tests of r²SCAN on three strongly magnetic metals, the net moment's fall with pressure was within 12% of the measured one in two of them, but three times too small in YFe₂, and in 29 crystals whose d ln m/d ln V was 1 or more, another meta-GGA found no magnetic order in half, and typically differed by a factor of two in the rest."}, "notes": ["The values leave out spin–orbit coupling.", "The remaining notes are on the crystal's structure and ground state.", "r²SCAN can give a metal moments that are too large, or that the real one lacks, and can choose the wrong order."], "structure": {"cell": {"a": 3.886, "c": 7.702}, "sites": [["Fe", "1a", 0, 0, 0], ["Pt", "1c", 0.5, 0.5, 0], ["Pt", "1d", 0.5, 0.5, 0.5], ["Pt", "4i", 0, 0.5, 0.2486], ["Cu", "1b", 0, 0, 0.5]], "relaxed_in": "r²SCAN", "starting_structure": "a calculated one from the Alexandria database"}, "values": {"log_moment_slope_with_log_volume": 0.71, "hydrostatic_bulk_modulus_GPa": 246}, "ground_state": {"method": "r²SCAN", "program": "dft", "energy_above_hull_meV_per_atom": 0, "magnetic_order": "ferromagnetic"}, "notes_on_the_results": {"notes": ["With 2% less and more volume (steps of 0.02 in ln V), and the shape and atoms relaxed, in the same magnetic order, the pressure changes by +5.18 and −4.66 GPa, which is a bulk modulus of 246 GPa. Each 1% of volume changes a by 0.34% and c by 0.32%.", "The integral of the spin density's size, which is 0.64 μB per atom, changes by −1.39% when squeezed and by +1.45% when stretched, so d ln m/d ln V is 0.71. The net moment changes by −0.064 and +0.066 μB per formula unit."]}, "run_times": {"this_property": ["r²SCAN relaxation in a fixed cell, 7 runs (8 atoms, 810 k-points, spin-polarised): from 10 s (1 step) to 20 s (3 steps) on 16 vCPUs, summing to 1.8 min."]}}